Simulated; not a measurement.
{"what": "The passage of one Br atom through graphene with a divacancy whose 4 rim atoms each carry one H.", "series": ["Non-metal atoms through graphene with a divacancy whose 4 rim atoms each carry one H (the atom changes)", "Br atoms through openings in graphene (the opening changes)"], "method": "Plane-wave PAW DFT in VASP 6.6.1, with Gaussian smearing of 0.05 eV, and a correction of the energy for the cell's dipole. Structures, and every value that names no other method, are from r²SCAN+rVV10 on a shifted 2×2 k-mesh, at its own lattice constant. Structures, paths and vibrations are on quicker settings (450 eV, coarser grids and softer datasets), and the values under energies are single points at 500 eV. At each minimum and top the next lower total moment was tried too. So was the next higher, if the free guest and the empty sheet have that much, if moments were opposed, or if the gap for turning a spin was under 1.2 eV. Where a low-lying state had two or more unpaired electrons on separate atoms, one start with those opposed was tried as well. The values of HSE06+D3(BJ), rev-vdW-DF2, RPBE+D3(0) are single points at those structures, from r²SCAN+rVV10's lowest spin state and any of another total within 0.4 eV, and not their own minima or saddles. D3 is added by the library dftd3, with no three-body term. Each value under energies includes the change that r²SCAN+rVV10 gave on a shifted 4×4 k-mesh. The periodic cell is neutral, with one guest, and the sheet free-standing, with no substrate or field. Spin is collinear, with no spin–orbit coupling. Energies are static, with no zero-point or thermal terms, except where they say so.", "search": "The learned potential PET-MAD-S 1.6 proposed the structures: it dropped the atom on up to ten spots of each face (or of one, where they're alike) and put it at 16 random places in the sheet, all within 2.5 Å of the defect's middle, and relaxed 4 ways through, of which 1 had its minima relaxed in DFT. The minima and tops given here were then relaxed in r²SCAN+rVV10, with every atom free and the cell fixed, by our own optimiser. A hop's images were roughly relaxed across it, each with a spring to its proposed place, and its saddle was then converged with no spring. A saddle's order was tested only in the guest's own vibrations. The atom was also dropped into the widest channel in r²SCAN+rVV10 itself, and straight over the potential's best landing if that lay within the sheet and no other drop had reached it. The path is the lowest over all those hops, which may be joined through copies by symmetry. Hops that looked far lower than the highest weren't climbed. No path was tried on which the atom stays behind in place of one of the sheet's, or carries one away, so a lower route may exist.", "lab_check": "This kind missed its only measured barrier: r²SCAN+rVV10 gives 4.2 eV for H through flat graphene, four times the 1.0 eV that one lab infers for it (Sun et al., arXiv:1912.09220), perhaps of another process. H's binding to graphene is within 3% of a value inferred from its lifetime on graphite, and Si's bond in graphene's vacancy within 4% of its imaged length. Six of seven observed sites or moments are right. The exception is H on h-BN, which is seen on B in a thin film, and here rests unbonded. Nothing is checked for the chalcogenides, or for a barrier at a defect.", "known_errors": "The search can miss a lower path or minimum. Two random cases that were searched again, harder and from another seed, gave the same within 1 meV, which is too few to say how often. The cell's size is still untested for atoms. The other functionals are at the main one's lattice constant, so part of their spread is strain. In graphene and h-BN, RPBE gains about 0.8 eV for each Å by which the sheet's bonds lengthen in all, which can be most of a low barrier, and rev-vdW-DF2 a third of that. ", "definitions": "A minimum counts if the guest has pulled none of the sheet's atoms from its place and lies within 3.3 Å of the defect's axis, or else only where no other was found. A landing is the lowest such one that an atom dropped from that side relaxed into, which can lie within the sheet, or any lower one on the paths at over 0.5 Å from the middle on that side, if the way from there has the same top. A barrier is the path's top over that landing, so it leaves out the energy to get away again afterwards. The binding energy is the free atom's and the empty sheet's, less that of the deepest minimum that counts, which needn't lie on the path. A height is over the sheet's middle plane, as that lies about the atom. ", "empty_sheet": {"cell": "C70H4", "lattice_constant_A": 2.456, "faces_are_alike": true, "widest_straight_channel_radius_to_the_nuclei_A": 1.35, "buckling_A": 1.18, "cell_moment_muB": 0, "about": "It was relaxed from the lowest form that an earlier search, in our DFT code, had found from starts near the plain cut. One whose atoms have hopped to other sites could be lower.", "largest_move_as_the_opening_relaxed_A": 1.49}, "free_atom_moment_muB": {"r²SCAN+rVV10": 1.0, "HSE06+D3(BJ)": 1.0, "rev-vdW-DF2": 1.0, "RPBE+D3(0)": 1.0}, "outcome": "In r²SCAN+rVV10 the top lies 3.5 eV over the free atom, so a landed atom leaves the sheet more easily than it passes, unless leaving has as high a barrier, which wasn't calculated.", "energies": {"barrier_from_above_eV": {"r²SCAN+rVV10": 4.47, "HSE06+D3(BJ)": 4.63, "rev-vdW-DF2": 4.04, "RPBE+D3(0)": 4.28}, "binding_energy_eV": {"r²SCAN+rVV10": 1.01, "HSE06+D3(BJ)": 0.9, "rev-vdW-DF2": 1.08, "RPBE+D3(0)": 0.95}, "top_over_the_free_atom_eV": {"r²SCAN+rVV10": 3.47, "HSE06+D3(BJ)": 3.73, "rev-vdW-DF2": 2.96, "RPBE+D3(0)": 3.33}, "deepest_minimum_over_half_a_molecule_of_Br₂_eV": {"r²SCAN+rVV10": 0.15, "HSE06+D3(BJ)": 0.25, "rev-vdW-DF2": 0.16, "RPBE+D3(0)": 0.17}, "top_over_half_a_molecule_of_Br₂_eV": {"r²SCAN+rVV10": 4.62, "HSE06+D3(BJ)": 4.88, "rev-vdW-DF2": 4.19, "RPBE+D3(0)": 4.45}, "deepest_minimum_over_an_adatom_on_the_perfect_sheet_eV": {"r²SCAN+rVV10": -0.26, "HSE06+D3(BJ)": -0.32, "rev-vdW-DF2": -0.22, "RPBE+D3(0)": -0.14}, "top_over_an_adatom_on_the_perfect_sheet_eV": {"r²SCAN+rVV10": 4.21, "HSE06+D3(BJ)": 4.31, "rev-vdW-DF2": 3.82, "RPBE+D3(0)": 4.13}}, "agreement": {"barrier_from_above": "The 4 functionals span 0.59 eV (13% of r²SCAN+rVV10's value), and agree on the sign.", "binding_energy": "The 4 functionals span 0.18 eV (18% of r²SCAN+rVV10's value), and agree on the sign.", "top_over_the_free_atom": "The 4 functionals span 0.77 eV (22% of r²SCAN+rVV10's value), and agree on the sign."}, "the_guest's_vibrations_per_cm": {"about": "Harmonic, and negative where imaginary. The sheet is held still, so the top's lowest, which is taken as the one along the path, can be real. Those under about 100, or 200 for H, are within the noise.", "at_the_landing_from_above": [65, 68, 133], "at_the_top": [88, 215, 274]}, "what_zero_point_energy_would_add_to_the_barrier_eV": 0.01, "rates": {"about": "Passages a second of an atom at the upper landing, by harmonic transition-state theory with no tunnelling: the prefactor times exp(−barrier/kT). The prefactor has only the guest's own vibrations and zero-point energy, with the sheet held still and soft or imaginary modes taken as at least 50 cm⁻¹, so it's rough, by a factor of ten or more. It leaves out getting away on the far side, and the atom's leaving, pairing or etching the sheet by easier ways.", "at_25_C": {"log10_of_the_prefactor_per_s": 11.4, "log10_of_the_rate_per_s": {"r²SCAN+rVV10": -64.1, "HSE06+D3(BJ)": -66.8, "rev-vdW-DF2": -56.9, "RPBE+D3(0)": -60.9}, "spread_in_decades": 10.0}, "at_400_C": {"log10_of_the_prefactor_per_s": 11.5, "log10_of_the_rate_per_s": {"r²SCAN+rVV10": -22.0, "HSE06+D3(BJ)": -23.2, "rev-vdW-DF2": -18.8, "RPBE+D3(0)": -20.6}, "spread_in_decades": 4.4}}, "landing_from_above": {"height_A": 2.59, "nearest_neighbours_A": {"C": [2.19]}, "moment_in_the_guest's_paw_sphere_muB": 0.12, "guest_bader_charge_e": -0.29, "largest_move_of_a_sheet_atom_A": 0.28, "cell_moment_muB": {"r²SCAN+rVV10": 1.0, "HSE06+D3(BJ)": 1.0, "rev-vdW-DF2": 0.96, "RPBE+D3(0)": 0.99}}, "top_of_the_path": {"height_A": 0.0, "nearest_neighbours_A": {"C": [2.2, 2.2, 2.21, 2.21]}, "moment_in_the_guest's_paw_sphere_muB": 0.0, "guest_bader_charge_e": 0.17, "largest_move_of_a_sheet_atom_A": 1.11, "cell_moment_muB": 0, "energy_of_deforming_the_sheet_alone_eV": 4.66}, "path": {"about": "From above to below, in r²SCAN+rVV10 on the quicker settings and the coarser mesh. Energies count from the landing from above, and the images' include the smearing's entropy. Images are only roughly relaxed, on springs, and can lie a few per cent over a saddle. Of two humps in a hop that mirror each other only one was climbed.", "steps": [{"minimum_eV": 0.0, "height_A": 2.59, "nearest_neighbours_A": {"C": [2.19]}}, {"hop": "not climbed, as it looked far lower than the highest"}, {"minimum_eV": 0.08, "height_A": 2.9, "nearest_neighbours_A": {"H": [2.56, 2.61]}}, {"hop": "climbed", "top_eV": 4.44, "images_height_A": [2.9, 2.99, 2.95, 2.54, 2.52, 2.0, 1.7, 1.19, 0.62, 0.0, -0.38, -0.98, -1.27, -1.68, -2.03, -2.15], "images_eV": [0.08, 0.11, 0.21, 0.37, 1.72, 1.11, 1.92, 3.2, 4.15, 4.44, 4.31, 3.81, 3.21, 2.02, 1.13, 0.9], "images_cell_moment_muB": [1.0, 1.0, 1.0, 1.0, 1.0, 1.0, 1.0, 1.0, 1.0, 0.0, 0.0, 0.0, 1.0, 1.0, 1.0, 1.0], "its_dips_relaxed": [{"minimum_eV": 0.9, "height_A": 2.15, "nearest_neighbours_A": {"C": [1.97]}}]}, {"minimum_eV": 0.9, "height_A": -2.15, "nearest_neighbours_A": {"C": [1.97]}}, {"hop": "not climbed, as it looked far lower than the highest"}, {"minimum_eV": 0.08, "height_A": -2.9, "nearest_neighbours_A": {"H": [2.56, 2.61]}}, {"hop": "not climbed, as it looked far lower than the highest"}, {"minimum_eV": 0.0, "height_A": -2.59, "nearest_neighbours_A": {"C": [2.19]}}], "crosses_this_far_from_the_axis_A": 0.0}, "structures": {"about": "Cartesian positions in Å, from r²SCAN+rVV10, of the guest and then of 24 of the sheet's atoms about its way.", "cell": [[14.737, 0.0, 0.0], [-7.368, 12.762, 0.0], [0.0, 0.0, 14.0]], "empty": ["C -1.83 2.49 0.25", "C -0.62 1.86 0.59", "C -1.84 3.91 0.17", "C 0.62 -1.86 -0.59", "C 1.83 -2.49 -0.25", "C 1.92 0.40 0.59", "C 3.07 -0.34 0.25", "C 0.61 2.52 0.53", "C 1.87 1.79 0.53", "C 0.62 3.92 0.31", "C 3.05 -1.76 0.00", "C 3.08 2.50 0.31", "C -4.30 -0.36 -0.17", "C -3.08 -2.50 -0.31", "C -3.07 0.34 -0.25", "C -1.92 -0.40 -0.59", "C -3.05 1.76 0.00", "C -0.62 -3.92 -0.31", "C -1.87 -1.79 -0.53", "C -0.61 -2.52 -0.53", "H -1.03 0.14 -0.87", "H -0.64 0.82 0.87", "H 1.03 -0.14 0.87", "H 0.64 -0.82 -0.87"], "landing_from_above": ["Br -0.87 2.07 3.03", "C -1.85 2.49 0.31", "C -0.64 1.88 0.86", "C -1.85 3.90 0.23", "C 0.62 -1.86 -0.58", "C 1.83 -2.49 -0.25", "C 1.92 0.39 0.58", "C 3.06 -0.34 0.23", "C 0.63 2.52 0.57", "C 1.86 1.79 0.50", "C 0.62 3.91 0.35", "C 3.05 -1.76 -0.01", "C 3.08 2.50 0.25", "C -4.30 -0.36 -0.15", "C -3.08 -2.49 -0.30", "C -3.06 0.34 -0.22", "C -1.92 -0.39 -0.55", "C -3.03 1.77 0.01", "C -0.62 -3.92 -0.31", "C -1.87 -1.78 -0.51", "C -0.61 -2.51 -0.52", "H -1.02 0.15 -0.82", "H -0.63 0.81 0.89", "H 1.05 -0.14 0.91", "H 0.64 -0.82 -0.86"], "top_of_the_path": ["Br 0.00 0.00 0.00", "C -1.82 2.48 0.33", "C -0.63 1.89 0.94", "C -1.83 3.90 0.24", "C 0.63 -1.89 -0.94", "C 1.82 -2.48 -0.33", "C 1.95 0.40 0.94", "C 3.06 -0.34 0.33", "C 0.66 2.57 0.85", "C 1.90 1.86 0.85", "C 0.64 3.94 0.51", "C 3.01 -1.74 0.00", "C 3.10 2.52 0.51", "C -4.29 -0.37 -0.23", "C -3.10 -2.52 -0.51", "C -3.06 0.34 -0.33", "C -1.95 -0.40 -0.94", "C -3.01 1.74 0.00", "C -0.64 -3.94 -0.51", "C -1.90 -1.86 -0.85", "C -0.66 -2.57 -0.85", "H -1.56 0.06 -1.85", "H -0.84 1.32 1.85", "H 1.56 -0.06 1.85", "H 0.84 -1.32 -1.84"]}, "run_times": ["r²SCAN+rVV10 relaxations of the perfect sheet's unit in VASP, at eight lattice constants (2 atoms): 292 s on 8 vCPUs (AMD EPYC).", "r²SCAN+rVV10 relaxation in VASP, with any trials of other spin states, 9 runs (74 to 75 atoms): 1,056 to 15,276 s each on 16 vCPUs (AMD EPYC, Intel Xeon).", "a search for resting places and paths, by the learned potential PET-MAD-S 1.6 (75 atoms): 1,461 s on 8 vCPUs (Intel Xeon).", "r²SCAN+rVV10 relaxation of one image across its path, in VASP, 14 runs (75 atoms): 841 to 4,669 s each on 16 vCPUs (AMD EPYC, Intel Xeon).", "r²SCAN+rVV10 search for a saddle in VASP, with the guest's vibrations and any trials of other spin states there (75 atoms): 8,076 s on 16 vCPUs (AMD EPYC).", "single points in VASP, with any trials of other spin states, by r²SCAN+rVV10, rev-vdW-DF2, RPBE+D3(0), 3 runs (74 to 75 atoms): 4,576 to 5,809 s each on 16 vCPUs (AMD EPYC).", "single points in VASP, with any trials of other spin states, by r²SCAN+rVV10, HSE06+D3(BJ), 3 runs (74 to 75 atoms): 1,882 to 4,424 s each on 32 vCPUs (AMD EPYC, Intel Xeon).", "single points in VASP, with any trials of other spin states, by r²SCAN+rVV10 (74 atoms): 3,141 s on 16 vCPUs (Intel Xeon).", "the guest's vibrations by finite differences, in r²SCAN+rVV10, in VASP (75 atoms): 2,093 s on 16 vCPUs (AMD EPYC).", "single points in VASP, with any trials of other spin states, by r²SCAN+rVV10, rev-vdW-DF2, RPBE+D3(0), 2 runs (1 to 2 atoms): 169 to 364 s each on 8 vCPUs (AMD EPYC).", "single points in VASP, with any trials of other spin states, by r²SCAN+rVV10, HSE06+D3(BJ), 2 runs (1 to 2 atoms): 125 to 276 s each on 8 vCPUs (AMD EPYC).", "single points in VASP, with any trials of other spin states, by r²SCAN+rVV10 (1 atoms): 458 s on 8 vCPUs (AMD EPYC).", "r²SCAN+rVV10 relaxation in VASP, with any trials of other spin states (2 atoms): 178 s on 8 vCPUs (AMD EPYC)."]}